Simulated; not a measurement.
{"formula": "NaZr2VF11", "space_group": "C2/m", "property": "effective masses", "method": {"name": "r²SCAN+U without spin–orbit coupling or phonons, as the bare bands' conductivity masses, averaged over each edge's carriers at 300 K", "program": "The DFT code and BoltzTraP2 26.3.1"}, "notes": ["A carrier's mass is the harmonic mean over directions.", "The distance to the next band is the least at one k-point, among the states within 0.1 eV of the edge.", "The moments are held in their order, which a real crystal may have lost at 300 K. Another order, even of nearly the same energy, can halve or double a heavy mass.", "Values are capped at 50 mₑ. A heavier mass is only rough, and the interpolation's noise can make it far too light.", "These masses can depend strongly on the U, and with the same U two codes differed by a quarter in one of our tests. Real carriers in such a crystal may hop as small polarons, which are left out.", "The remaining notes are on the crystal's structure and ground state.", "In our tests on five chlorides and bromides, the gap in r²SCAN with a U was up to 1.5 eV too narrow. We have tested no fluoride, whose gap may be several eV too narrow.", "r²SCAN+U can choose the wrong magnetic order, or give one to a crystal that really has none."], "caution": "Some of these results are doubtful; see the notes after them.", "values": {"electron_mass_mₑ": 6.2, "electron_masses_by_direction_mₑ": {"along c": 2.1, "normal to the bc plane": "over 50", "along b": "over 50"}, "electron_density_of_states_mass_mₑ": 14, "effective_density_of_conduction_states_at_300_K_per_cm3": 1.3e+21, "distance_to_the_next_conduction_band_of_its_spin_eV": 0.0, "hole_mass_mₑ": "over 50", "hole_masses_by_direction_mₑ": {"along b": 41, "at 4° from a": "over 50", "at 4° from the normal to the ab plane": "over 50"}, "hole_density_of_states_mass_mₑ": 27, "effective_density_of_valence_states_at_300_K_per_cm3": 3.5e+21, "distance_to_the_next_valence_band_of_its_spin_eV": 0.0}, "structure": {"cell": {"a": 9.19, "b": 6.764, "c": 7.808, "beta": 116.34}, "sites": [["Na", "2a", 0, 0, 0], ["Zr", "4i", 0.4966, 0, 0.7662], ["V", "2c", 0, 0, 0.5], ["F", "2d", 0, 0.5, 0.5], ["F", "4g", 0, 0.329, 0], ["F", "4i", 0.2511, 0, 0.6479], ["F", "4i", 0.2658, 0, 0.1068], ["F", "8j", 0.0125, 0.2064, 0.3077]], "relaxed_in": "r²SCAN+U (U = 1 eV on V)", "starting_structure": "a calculated one from the Materials Project"}, "ground_state": {"method": "r²SCAN+U", "program": "dft", "energy_above_hull_meV_per_atom": 0, "magnetic_order": "antiferromagnetic"}, "notes_on_the_results": {"notes": ["Electrons: 2.11 mₑ along c, 160 normal to the bc plane and 250 along b, with a harmonic mean of 6.19. Their density-of-states mass, with all bands and valleys, is 14.1 mₑ. At the edge's own wavevector, the next band of its spin lies 0.22 eV higher. Among the states within 0.1 eV of the edge, that vertical distance falls to zero.", "Holes: 41.0 mₑ along b, 430 at 4° from a and 1500 at 4° from the normal to the ab plane, with a harmonic mean of 110. Their density-of-states mass, with all bands and valleys, is 27.1 mₑ. At the edge's own wavevector, the next band of its spin lies 0.04 eV lower. Among the states within 0.1 eV of the edge, that vertical distance falls to zero.", "The magnetic cell is twice as large as the crystal's primitive cell. That folds the bands, so the next band can be the same one, brought from another wavevector."], "on_the_method": {"known_error": "We have no test on magnets or on bands as narrow as its electrons' and holes', whose masses depend strongly on the functional and the U, and whose real carriers often hop as small polarons."}}, "run_times": {"this_property": ["r²SCAN+U single point with band energies, 7 runs (30 atoms, 96 k-points, spin-polarised): from 25 s (bands at 1 k-point) to 1.8 min (bands at 272 k-points) on 16 vCPUs (AMD EPYC), summing to 8.5 min.", "BoltzTraP2, band interpolation and Boltzmann transport (30 atoms, 16 bands, 643 irreducible k-points): 22 s on 4 vCPUs (AMD EPYC).", "Together these used 2.3 vCPU-hours."]}}